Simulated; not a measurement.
{"material": "amorphous SiO₂/largely crystalline HfO₂ with an oxide layer of 50% La and 50% Lu, at 10.9×10¹⁴ cations/cm²", "family": "thinner and thicker dipole layers between amorphous silica and largely crystalline hafnia", "design": {"dopant": "La", "codopant": "Lu", "share": 50, "cations": 12}, "added_cations_1e14_per_cm2": {"La": 5.44, "Lu": 5.44}, "method": "Learned potentials made this structure. NEP89 quenched the two films, and PET-MAD relaxed them, and then, with every mass set to 25 u, melted the middle of the stack at 5000 K, held it at 3200 K for 4.5 ps, cooled it to 1400 K in 9 ps and then to 100 K, and relaxed it. r²SCAN at 500 eV (PAW, Γ point, dipole correction) then relaxed it for up to 12 steps, towards 0.12 eV/Å. Atoms tagged 0 stayed where the potentials put them, and those tagged 2 moved as one body. The undoped stacks' and crystalline oxides' values were calculated beforehand in the DFT code, with the same PAW files. A threshold shift is the vacuum step of a blank, which is the same stack with a layer of HfO₂, less this stack's. The blank's layer has as many cations as this one. What HSE06 adds to the blank is taken from a blank with eight. No cell was tested for whether bonds still join the silica to the hafnia.", "check_against_measurements": "At this dose the method failed its check. With La, Al and Y, mean shifts from the blank were 0.37 V off, where predicting no shift gives 0.29, though the three came out in the measured order. From the stack with no layer, which wasn't the check's zero, they were 0.20 V off. The measured values were interpolated or scaled from other doses, and the other elements and quantities are unchecked at this one. Measured with La alone, in other stacks: −55 mV for each 10¹⁴/cm² (Suarez-Segovia et al., IEEE Electron Device Letters), and −0.35 V from a cap of unknown dose (Sato et al., VLSI Symposium 2008). No measured shift was compared for Lu.", "limits": "There is no silicon channel, gate metal or fixed charge, and the layer was put at the interface by hand. The potentials have no explicit long-range electrostatics. PET-MAD's energies favour large dipoles more than r²SCAN's do, so it probably exaggerates differences between layers. The slab's free faces can set its gap. The melt's height is fixed by an assumed volume for each oxide, which the added thickness mostly repeats.", "note": "This is one small glass. Its step scatters from glass to glass by 0.6 to 1.2 V, depending on the layer, so only the mean of many is a prediction. A state's shares are as the DFT code divides it among the atoms, and another division would give other shares.", "zero_of_the_shifts": "The blank only adds HfO₂ to HfO₂, which should shift nothing, yet its vacuum step lies 0.41 ± 0.05 V from that of the stack with no layer, for an unknown cause. So the zero of these shifts is unsure by about that much, and those from the blank were mostly more negative than the measured ones.", "threshold_shift_of_all_cells_V": {"mean": -0.626, "standard_error": 0.07, "cells": 127, "mean_from_the_stack_with_no_layer": -0.213}, "r2SCAN": {"vacuum_step_hafnia_less_silica_eV": -2.5, "slab_gap_eV": 3.435, "highest_filled_state_shares": {"Si": 0.01, "O": 0.91, "Hf": 0.0, "La": 0.02, "Lu": 0.06}, "lowest_empty_state_shares": {"Si": 0.0, "O": 0.39, "Hf": 0.61, "La": 0.0, "Lu": 0.0}, "threshold_shift_V": 1.136, "largest_force_left_eV_per_angstrom": 0.095, "dopants": {"La": {"effective_coordination_number": 5.03, "oxygen_bond_angstrom": 2.434, "share_of_its_oxygens_on_Si": 0.58, "share_of_its_oxygens_on_Hf": 0.25}, "Lu": {"effective_coordination_number": 5.32, "oxygen_bond_angstrom": 2.214, "share_of_its_oxygens_on_Si": 0.38, "share_of_its_oxygens_on_Hf": 0.58}}, "Si_O_Si_bridges": 39, "oxygens_on_one_Si": 18, "O_O_bonds": 0}, "structure_from_the_learned_potentials": {"cell_angstrom": [10.5, 10.5, 31.0], "elements": "Si O O O O Si Si O O O Si O Si O O Si Si O Si Si O O O O O O O Si O O Si O O O O O O O Si O Si Si O O Si O Si O O O O Si O O O O Si O O O Si O O Si O O Si O O Si Si Si O O O O Hf O O Hf Hf O O O O O Hf O O O O O Hf O O O Hf O O O O O O Hf O O Hf Hf Hf O O O O O Hf O O Hf Hf Hf O O Hf O O Hf O O O O Hf Hf O O Hf O Hf O Hf Hf O Hf Hf O O La Lu La O Lu Lu Lu O O La O Lu O O O La O La O O O O O O La Lu O O O", "tags": "111110100100100011010101010011010011110010011010100100100001111001011011112111211211121112121122212211112122121221111112222221212122112222122222111111111111111111111111111111", "positions_angstrom": [[9.22, 4.603, 11.848], [8.146, 7.64, 15.851], [2.958, 8.991, 11.244], [9.089, 0.596, 10.588], [9.868, 1.144, 19.5], [1.683, 9.349, 6.056], [9.135, 6.973, 9.742], [3.358, 4.165, 8.652], [4.925, 0.256, 5.813], [8.766, 8.433, 10.387], [9.61, 0.079, 6.24], [5.833, 0.377, 8.28], [3.15, 2.068, 11.696], [0.012, 7.313, 8.932], [5.95, 8.423, 5.484], [5.747, 9.278, 8.55], [8.37, 2.03, 10.188], [2.182, 3.327, 11.934], [7.364, 8.308, 6.328], [8.23, 2.022, 15.345], [2.105, 6.207, 7.899], [0.188, 4.771, 12.627], [8.967, 1.576, 6.062], [4.853, 7.46, 12.112], [4.511, 8.769, 7.605], [5.42, 8.968, 10.072], [7.072, 8.589, 7.911], [4.584, 9.181, 6.011], [6.927, 2.113, 10.845], [2.191, 0.799, 12.147], [1.116, 0.447, 8.361], [4.335, 2.215, 12.775], [8.209, 4.13, 6.752], [3.106, 8.949, 5.333], [10.044, 5.74, 16.241], [2.748, 5.868, 12.476], [5.528, 9.976, 16.207], [5.192, 4.858, 12.132], [8.014, 2.541, 6.984], [8.266, 6.064, 8.653], [9.191, 9.668, 11.403], [0.682, 6.831, 7.528], [0.907, 7.991, 6.449], [0.3, 9.494, 11.955], [3.918, 9.698, 16.423], [1.533, 2.036, 8.346], [4.234, 6.033, 11.682], [8.243, 2.182, 8.556], [1.472, 5.198, 10.288], [2.145, 10.183, 7.368], [6.48, 2.259, 6.576], [1.704, 10.002, 11.299], [10.131, 0.107, 7.798], [10.202, 5.732, 6.872], [9.247, 3.293, 10.848], [7.892, 6.78, 6.159], [8.597, 5.654, 7.103], [3.987, 2.076, 7.386], [8.492, 9.428, 5.92], [9.182, 5.986, 11.006], [1.626, 4.814, 11.874], [3.851, 6.199, 10.092], [8.36, 9.62, 12.762], [5.31, 1.259, 7.017], [0.48, 10.253, 5.362], [3.498, 1.988, 10.091], [3.064, 2.584, 8.584], [1.302, 10.367, 9.81], [5.173, 9.964, 12.522], [2.675, 5.5, 9.219], [4.585, 8.942, 11.472], [9.731, 7.37, 16.161], [4.853, 6.611, 19.372], [8.824, 9.294, 19.843], [1.906, 9.278, 23.854], [9.971, 7.84, 17.761], [8.842, 4.823, 21.183], [3.359, 2.597, 22.028], [8.905, 9.278, 23.852], [0.212, 9.374, 19.048], [1.686, 6.957, 21.436], [3.656, 8.952, 25.666], [3.564, 7.774, 21.34], [2.345, 5.719, 17.299], [9.458, 4.587, 19.29], [1.902, 1.305, 23.652], [1.833, 1.567, 17.966], [0.183, 0.025, 22.014], [0.577, 10.421, 17.404], [5.405, 4.026, 23.852], [0.267, 5.221, 22.011], [8.906, 4.03, 23.855], [5.229, 6.533, 21.303], [3.777, 5.11, 22.013], [3.655, 1.259, 25.606], [0.154, 6.511, 25.617], [3.657, 10.391, 24.136], [2.108, 2.37, 19.912], [7.156, 6.51, 25.612], [1.906, 4.029, 23.85], [5.363, 9.784, 19.46], [7.539, 10.408, 22.0], [3.643, 10.387, 22.023], [5.545, 10.002, 21.409], [0.158, 3.7, 25.665], [8.196, 2.9, 20.703], [5.405, 7.805, 25.242], [0.154, 10.393, 24.136], [8.613, 8.332, 21.565], [7.154, 3.7, 25.667], [1.461, 7.74, 19.444], [0.154, 8.953, 25.665], [8.903, 1.306, 23.655], [0.374, 3.039, 17.717], [1.973, 0.932, 21.442], [5.646, 1.459, 20.915], [1.927, 5.331, 20.072], [8.964, 2.719, 18.548], [5.229, 3.227, 21.686], [8.905, 7.806, 25.243], [8.906, 6.557, 23.658], [3.657, 6.51, 25.614], [5.405, 2.554, 25.242], [5.403, 1.305, 23.656], [0.155, 1.26, 25.608], [1.869, 3.834, 21.385], [7.154, 8.951, 25.666], [7.207, 1.452, 18.349], [5.403, 6.553, 23.658], [0.328, 2.566, 21.76], [8.905, 2.554, 25.241], [1.904, 7.807, 25.246], [6.451, 8.119, 21.581], [5.093, 3.712, 19.802], [0.156, 5.145, 24.143], [5.406, 9.276, 23.85], [3.656, 5.143, 24.141], [7.156, 1.258, 25.613], [9.186, 1.303, 21.433], [7.156, 5.142, 24.14], [1.904, 6.557, 23.661], [1.906, 2.554, 25.238], [7.157, 10.392, 24.139], [3.655, 3.7, 25.666], [0.085, 7.999, 21.71], [0.626, 10.433, 14.905], [6.305, 3.099, 12.484], [3.84, 2.714, 15.206], [0.265, 8.18, 15.239], [5.15, 1.615, 18.828], [4.046, 4.858, 18.209], [0.433, 3.665, 15.603], [8.186, 0.436, 15.804], [8.423, 6.624, 20.648], [6.999, 5.444, 15.173], [6.785, 4.923, 21.949], [0.571, 5.906, 18.353], [2.339, 4.322, 14.864], [2.985, 9.888, 15.136], [3.732, 8.183, 17.025], [6.575, 9.141, 14.091], [4.966, 4.791, 16.235], [3.277, 6.472, 15.255], [3.52, 0.183, 17.702], [5.602, 7.022, 14.72], [3.621, 2.738, 17.671], [8.035, 4.541, 12.942], [1.76, 1.848, 15.879], [9.704, 2.166, 14.612], [7.434, 9.749, 17.64], [3.552, 8.51, 19.119], [6.876, 2.518, 14.547], [1.933, 10.275, 19.764], [8.402, 3.129, 16.597]]}, "structure_after_r2SCAN": {"cell_angstrom": [10.5, 10.5, 31.0], "elements": "Si O O O O Si Si O O O Si O Si O O Si Si O Si Si O O O O O O O Si O O Si O O O O O O O Si O Si Si O O Si O Si O O O O Si O O O O Si O O O Si O O Si O O Si O O Si Si Si O O O O Hf O O Hf Hf O O O O O Hf O O O O O Hf O O O Hf O O O O O O Hf O O Hf Hf Hf O O O O O Hf O O Hf Hf Hf O O Hf O O Hf O O O O Hf Hf O O Hf O Hf O Hf Hf O Hf Hf O O La Lu La O Lu Lu Lu O O La O Lu O O O La O La O O O O O O La Lu O O O", "tags": "111110100100100011010101010011010011110010011010100100100001111001011011112111211211121112121122212211112122121221111112222221212122112222122222111111111111111111111111111111", "positions_angstrom": [[9.178, 4.552, 11.819], [7.966, 7.392, 15.603], [2.928, 8.907, 11.188], [9.121, 0.555, 10.59], [9.616, 0.752, 19.176], [1.683, 9.349, 6.056], [9.137, 6.951, 9.738], [3.358, 4.165, 8.652], [4.925, 0.256, 5.813], [8.741, 8.404, 10.379], [9.61, 0.079, 6.24], [5.833, 0.377, 8.28], [3.093, 2.006, 11.587], [0.012, 7.313, 8.932], [5.95, 8.423, 5.484], [5.747, 9.278, 8.55], [8.36, 1.959, 10.164], [2.085, 3.239, 11.725], [7.364, 8.308, 6.328], [8.027, 1.732, 15.1], [2.105, 6.207, 7.899], [0.157, 4.68, 12.592], [8.967, 1.576, 6.062], [4.84, 7.436, 12.094], [4.511, 8.769, 7.605], [5.424, 8.935, 10.065], [7.072, 8.589, 7.911], [4.584, 9.181, 6.011], [6.896, 1.942, 10.775], [2.177, 0.735, 12.092], [1.116, 0.447, 8.361], [4.274, 2.2, 12.643], [8.209, 4.13, 6.752], [3.106, 8.949, 5.333], [9.769, 5.413, 15.957], [2.75, 5.767, 12.426], [5.298, 9.68, 15.959], [5.2, 4.817, 12.012], [8.014, 2.541, 6.984], [8.266, 6.064, 8.653], [9.188, 9.623, 11.386], [0.682, 6.831, 7.528], [0.907, 7.991, 6.449], [0.304, 9.413, 11.931], [3.681, 9.402, 16.131], [1.533, 2.036, 8.346], [4.237, 6.002, 11.63], [8.243, 2.182, 8.556], [1.445, 5.225, 10.262], [2.145, 10.183, 7.368], [6.48, 2.259, 6.576], [1.695, 9.934, 11.255], [10.131, 0.107, 7.798], [10.202, 5.732, 6.872], [9.186, 3.25, 10.826], [7.892, 6.78, 6.159], [8.597, 5.654, 7.103], [3.987, 2.076, 7.386], [8.492, 9.428, 5.92], [9.164, 5.957, 11.009], [1.59, 4.743, 11.815], [3.847, 6.227, 10.061], [8.418, 9.56, 12.781], [5.31, 1.259, 7.017], [0.48, 10.253, 5.362], [3.525, 1.899, 10.024], [3.064, 2.584, 8.584], [1.272, 10.326, 9.79], [5.112, 9.933, 12.487], [2.675, 5.5, 9.219], [4.545, 8.911, 11.425], [9.546, 7.06, 15.884], [4.587, 6.227, 19.068], [8.585, 8.936, 19.589], [1.607, 8.858, 23.546], [9.762, 7.488, 17.488], [8.549, 4.437, 20.888], [3.075, 2.18, 21.738], [8.605, 8.858, 23.544], [-0.022, 9.001, 18.76], [1.416, 6.539, 21.116], [3.357, 8.532, 25.358], [3.302, 7.37, 21.045], [2.092, 5.357, 17.026], [9.14, 4.229, 19.002], [1.602, 0.885, 23.344], [1.558, 1.244, 17.626], [-0.113, -0.392, 21.714], [0.366, 10.06, 17.134], [5.106, 3.606, 23.544], [-0.026, 4.799, 21.706], [8.607, 3.61, 23.548], [4.944, 6.108, 20.995], [3.472, 4.706, 21.724], [3.355, 0.839, 25.299], [-0.145, 6.091, 25.309], [3.357, 9.971, 23.828], [1.824, 1.943, 19.621], [6.856, 6.09, 25.304], [1.607, 3.61, 23.543], [5.086, 9.376, 19.166], [7.239, 9.983, 21.702], [3.361, 9.981, 21.741], [5.25, 9.566, 21.11], [-0.142, 3.28, 25.358], [7.937, 2.5, 20.437], [5.106, 7.385, 24.934], [-0.145, 9.973, 23.829], [8.343, 7.926, 21.276], [6.854, 3.28, 25.36], [1.193, 7.317, 19.165], [-0.145, 8.533, 25.358], [8.604, 0.886, 23.348], [0.124, 2.754, 17.439], [1.69, 0.511, 21.139], [5.367, 1.033, 20.64], [1.647, 4.901, 19.77], [8.721, 2.368, 18.263], [4.943, 2.79, 21.409], [8.605, 7.386, 24.935], [8.607, 6.137, 23.35], [3.357, 6.09, 25.306], [5.105, 2.134, 24.934], [5.103, 0.885, 23.348], [-0.145, 0.84, 25.301], [1.579, 3.4, 21.074], [6.854, 8.531, 25.359], [6.937, 1.107, 18.096], [5.104, 6.133, 23.351], [0.043, 2.131, 21.452], [8.606, 2.134, 24.934], [1.605, 7.387, 24.938], [6.167, 7.69, 21.289], [4.806, 3.317, 19.553], [-0.144, 4.725, 23.835], [5.107, 8.856, 23.542], [3.357, 4.723, 23.833], [6.856, 0.838, 25.305], [8.892, 0.864, 21.094], [6.856, 4.722, 23.832], [1.604, 6.137, 23.353], [1.606, 2.134, 24.93], [6.857, 9.972, 23.831], [3.356, 3.28, 25.358], [-0.19, 7.567, 21.448], [0.334, 10.11, 14.6], [6.258, 3.013, 12.345], [3.67, 2.36, 14.987], [0.095, 7.832, 14.965], [4.873, 1.214, 18.553], [3.767, 4.47, 17.954], [0.263, 3.392, 15.271], [8.004, 0.152, 15.581], [8.134, 6.236, 20.348], [6.855, 5.163, 15.121], [6.496, 4.517, 21.659], [0.309, 5.501, 18.054], [2.188, 3.988, 14.571], [2.763, 9.643, 14.849], [3.48, 7.883, 16.721], [6.487, 8.835, 13.909], [4.747, 4.436, 16.041], [3.152, 6.14, 15.016], [3.264, -0.148, 17.431], [5.456, 6.72, 14.612], [3.354, 2.384, 17.422], [7.989, 4.444, 12.908], [1.502, 1.544, 15.595], [9.474, 1.902, 14.342], [7.21, 9.423, 17.398], [3.273, 8.113, 18.809], [6.676, 2.237, 14.332], [1.702, 9.801, 19.527], [8.146, 2.822, 16.362]]}, "run_times": ["melt and quench of 2 cells with the learned potential PET-MAD, 64 runs (174 atoms): 2,757 to 5,370 s each on 4 vCPUs (AMD EPYC, Intel Xeon).", "r²SCAN relaxation, 128 runs (174 atoms): 119 to 1,285 s each on 16 vCPUs (AMD EPYC, Intel Xeon).", "HSE06 single point, 3 runs (174 atoms): 583 to 1,109 s each on 16 vCPUs (AMD EPYC, Intel Xeon)."]}